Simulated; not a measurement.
{"material": "amorphous SiO₂/largely crystalline HfO₂ with an oxide layer of Y, at 3.6×10¹⁴ cations/cm²", "family": "thinner and thicker dipole layers between amorphous silica and largely crystalline hafnia", "design": {"dopant": "Y", "codopant": null, "share": 50, "cations": 4}, "added_cations_1e14_per_cm2": {"Y": 3.63}, "method": "Learned potentials made this structure. NEP89 quenched the two films, and PET-MAD relaxed them, and then, with every mass set to 25 u, melted the middle of the stack at 5000 K, held it at 3200 K for 4.5 ps, cooled it to 1400 K in 9 ps and then to 100 K, and relaxed it. r²SCAN at 500 eV (PAW, Γ point, dipole correction) then relaxed it for up to 12 steps, towards 0.12 eV/Å. Atoms tagged 0 stayed where the potentials put them, and those tagged 2 moved as one body. The undoped stacks' and crystalline oxides' values were calculated beforehand in the DFT code, with the same PAW files. A threshold shift is the vacuum step of a blank, which is the same stack with a layer of HfO₂, less this stack's. The blank's layer has as many cations as this one. What HSE06 adds to the blank is taken from a blank with eight. No cell was tested for whether bonds still join the silica to the hafnia.", "check_against_measurements": "At this dose the method failed its check. With La, Al and Y, mean shifts from the blank were 0.165 V off, where predicting no shift gives 0.166, though the three came out in the measured order. From the stack with no layer, which wasn't the check's zero, they were 0.05 V off. The measured values were interpolated or scaled from other doses, and the other elements and quantities are unchecked at this one. Measured with Y alone, in other stacks: −0.14 V for 0.1 nm of its oxide, and −0.22 V for 0.7 nm (Zheng et al., IEEE Transactions on Electron Devices, 2022).", "limits": "There is no silicon channel, gate metal or fixed charge, and the layer was put at the interface by hand. The potentials have no explicit long-range electrostatics. PET-MAD's energies favour large dipoles more than r²SCAN's do, so it probably exaggerates differences between layers. The slab's free faces can set its gap. The melt's height is fixed by an assumed volume for each oxide, which the added thickness mostly repeats.", "note": "This is one small glass. Its step scatters from glass to glass by 0.6 to 1.2 V, depending on the layer, so only the mean of many is a prediction. A state's shares are as the DFT code divides it among the atoms, and another division would give other shares.", "zero_of_the_shifts": "The blank only adds HfO₂ to HfO₂, which should shift nothing, yet its vacuum step lies 0.21 ± 0.05 V from that of the stack with no layer, for an unknown cause. So the zero of these shifts is unsure by about that much, and those from the blank were mostly more negative than the measured ones. This layer's mean shift is negative from the blank and positive from the stack with no layer, so the calculation doesn't show which way it moves a threshold.", "threshold_shift_of_all_cells_V": {"mean": -0.165, "standard_error": 0.071, "cells": 128, "mean_from_the_stack_with_no_layer": 0.048}, "r2SCAN": {"vacuum_step_hafnia_less_silica_eV": -2.04, "slab_gap_eV": 3.571, "highest_filled_state_shares": {"Si": 0.01, "O": 0.94, "Hf": 0.03, "Y": 0.02}, "lowest_empty_state_shares": {"Si": 0.0, "O": 0.39, "Hf": 0.61, "Y": 0.0}, "threshold_shift_V": 0.509, "largest_force_left_eV_per_angstrom": 0.106, "dopants": {"Y": {"effective_coordination_number": 4.74, "oxygen_bond_angstrom": 2.225, "share_of_its_oxygens_on_Si": 0.22, "share_of_its_oxygens_on_Hf": 0.78}}, "Si_O_Si_bridges": 45, "oxygens_on_one_Si": 6, "O_O_bonds": 0}, "structure_from_the_learned_potentials": {"cell_angstrom": [10.5, 10.5, 28.0], "elements": "Si O O Si O O O O O O O O O O Si O O O O Si O Si O Si O O O Si O O Si O Si Si O O O O O Si O O Si Si Si Si Si O O O O O O Si Si O O O Si Si Si Si O O O O O O Si Si O O O O Hf O O Hf Hf O O Hf O O O O O Hf Hf O O Hf Hf O O Hf O O O O O Hf O O O Hf Hf Hf O O Hf O O O Hf O O O O O O O O Hf O Hf Hf Hf Hf O O O O O O O O Hf Hf Hf Hf O O O O Y O O O O Y O Y Y", "tags": "1001111100110100100000001010110110011001000101000001100100111100111110012212212222211111122211212111212122211212122211221122112121112212122211111111111111", "positions_angstrom": [[5.524, 4.296, 9.468], [6.033, 1.217, 6.328], [3.886, 8.082, 8.644], [0.921, 1.841, 10.096], [0.387, 9.704, 12.319], [0.314, 6.7, 11.981], [0.037, 1.042, 8.962], [6.504, 3.083, 8.874], [4.447, 2.524, 8.055], [1.002, 2.716, 5.291], [1.309, 3.423, 10.029], [8.994, 10.148, 10.429], [8.086, 0.843, 8.014], [1.42, 7.768, 9.756], [3.244, 1.565, 8.584], [6.092, 9.52, 7.86], [0.096, 1.553, 11.47], [9.304, 9.105, 8.063], [6.905, 5.936, 6.057], [1.547, 9.244, 5.895], [5.449, 5.414, 8.307], [9.769, 4.477, 8.524], [0.288, 3.91, 7.424], [2.596, 6.413, 6.018], [5.669, 0.506, 12.409], [10.462, 9.365, 5.616], [10.351, 6.786, 14.619], [6.982, 0.121, 7.03], [1.188, 8.269, 16.919], [4.102, 3.932, 10.131], [2.14, 1.703, 5.906], [7.479, 2.08, 11.114], [2.635, 4.016, 10.877], [4.805, 9.402, 8.831], [7.857, 9.764, 5.962], [9.043, 3.406, 9.489], [2.322, 5.596, 10.843], [8.753, 5.523, 7.834], [1.642, 5.239, 5.42], [1.857, 9.651, 13.076], [5.622, 3.816, 6.155], [9.032, 7.354, 5.999], [8.516, 5.862, 6.27], [7.05, 1.372, 12.49], [4.952, 2.414, 6.504], [9.732, 0.186, 11.784], [9.152, 8.893, 6.428], [4.192, 6.049, 5.999], [2.104, 0.169, 5.354], [2.278, 7.878, 5.313], [9.487, 4.816, 5.409], [2.506, 1.373, 10.023], [1.941, 8.12, 13.563], [5.515, 5.344, 6.671], [2.284, 7.912, 8.395], [5.214, 9.471, 10.393], [2.138, 6.531, 7.573], [2.01, 1.713, 7.542], [9.249, 0.04, 8.871], [1.002, 6.806, 13.457], [0.946, 6.39, 10.513], [7.551, 3.29, 10.083], [3.814, 0.082, 8.422], [1.738, 9.137, 7.499], [10.459, 5.566, 9.559], [8.446, 0.462, 12.794], [6.695, 4.606, 10.639], [3.19, 9.988, 12.122], [4.798, 9.65, 11.958], [0.465, 4.179, 5.834], [3.65, 2.209, 5.557], [2.747, 3.262, 12.267], [7.371, 10.091, 22.642], [2.123, 3.08, 22.66], [2.284, 8.38, 18.626], [2.124, 10.084, 22.648], [4.567, 6.577, 22.709], [7.287, 8.508, 18.365], [5.996, 3.08, 21.168], [9.811, 3.084, 22.706], [7.371, 3.087, 22.636], [0.751, 10.085, 21.176], [9.812, 6.587, 22.7], [9.814, 10.0, 15.306], [2.025, 5.606, 13.824], [8.916, 2.702, 18.291], [1.41, 5.311, 16.769], [2.942, 4.893, 15.372], [5.089, 2.946, 16.988], [2.123, 6.587, 22.658], [4.567, 3.075, 22.704], [0.753, 3.086, 21.185], [2.218, 5.038, 18.646], [6.164, 3.036, 18.976], [10.136, 4.834, 20.89], [5.94, 7.751, 14.586], [2.159, 8.332, 20.696], [3.82, 4.585, 17.454], [9.28, 4.967, 16.804], [6.615, 1.691, 16.697], [7.408, 8.334, 20.691], [10.365, 6.676, 16.556], [10.134, 8.336, 20.884], [3.321, 9.974, 18.457], [2.162, 4.837, 20.703], [8.666, 8.335, 22.273], [3.415, 1.327, 22.281], [7.429, 1.366, 18.545], [3.583, 1.891, 17.488], [7.409, 4.842, 20.687], [2.168, 1.127, 18.558], [4.566, 10.077, 22.706], [6.305, 10.119, 19.087], [9.812, 10.085, 22.699], [8.662, 1.335, 22.27], [7.406, 1.335, 20.684], [0.668, 1.192, 17.171], [6.078, 7.983, 16.864], [10.135, 1.338, 20.886], [4.88, 1.328, 20.884], [3.56, 6.791, 18.605], [0.921, 6.544, 19.061], [4.885, 4.831, 20.893], [3.415, 8.327, 22.282], [0.83, 9.954, 19.084], [5.13, 6.286, 17.409], [8.663, 4.834, 22.273], [10.29, 9.81, 17.09], [5.997, 10.081, 21.174], [1.291, 3.216, 18.869], [6.982, 2.355, 13.757], [8.404, 10.312, 17.67], [2.159, 1.34, 20.696], [4.883, 8.328, 20.891], [7.13, 6.235, 14.359], [7.373, 6.586, 22.652], [9.2, 2.691, 15.356], [0.754, 6.585, 21.181], [6.002, 6.581, 21.179], [3.418, 4.828, 22.286], [0.036, 3.101, 16.655], [6.41, 4.697, 16.825], [6.51, 6.59, 18.98], [4.337, 6.481, 15.541], [1.969, 0.222, 14.244], [7.597, 4.256, 14.922], [4.376, 3.411, 15.108], [9.081, 7.871, 17.583], [5.142, 8.367, 12.852], [6.836, 9.421, 14.788], [8.008, 0.6, 15.162], [1.661, 3.203, 15.381], [2.909, 2.059, 13.965], [7.88, 4.626, 18.518]]}, "structure_after_r2SCAN": {"cell_angstrom": [10.5, 10.5, 28.0], "elements": "Si O O Si O O O O O O O O O O Si O O O O Si O Si O Si O O O Si O O Si O Si Si O O O O O Si O O Si Si Si Si Si O O O O O O Si Si O O O Si Si Si Si O O O O O O Si Si O O O O Hf O O Hf Hf O O Hf O O O O O Hf Hf O O Hf Hf O O Hf O O O O O Hf O O O Hf Hf Hf O O Hf O O O Hf O O O O O O O O Hf O Hf Hf Hf Hf O O O O O O O O Hf Hf Hf Hf O O O O Y O O O O Y O Y Y", "tags": "1001111100110100100000001010110110011001000101000001100100111100111110012212212222211111122211212111212122211212122211221122112121112212122211111111111111", "positions_angstrom": [[5.554, 4.31, 9.476], [6.033, 1.217, 6.328], [3.886, 8.082, 8.644], [0.934, 1.853, 10.079], [0.468, 9.733, 12.28], [0.371, 6.67, 12.008], [0.043, 1.053, 8.95], [6.508, 3.076, 8.883], [4.447, 2.524, 8.055], [1.002, 2.716, 5.291], [1.348, 3.428, 10.022], [9.031, 10.144, 10.42], [8.086, 0.843, 8.014], [1.42, 7.764, 9.759], [3.244, 1.565, 8.584], [6.092, 9.52, 7.86], [0.103, 1.58, 11.449], [9.304, 9.105, 8.063], [6.905, 5.936, 6.057], [1.547, 9.244, 5.895], [5.449, 5.414, 8.307], [9.769, 4.477, 8.524], [0.288, 3.91, 7.424], [2.596, 6.413, 6.018], [5.722, 0.513, 12.41], [10.462, 9.365, 5.616], [10.49, 6.755, 14.654], [6.982, 0.121, 7.03], [1.38, 8.286, 16.894], [4.145, 3.931, 10.147], [2.14, 1.703, 5.906], [7.512, 2.084, 11.118], [2.67, 4.021, 10.869], [4.805, 9.402, 8.831], [7.857, 9.764, 5.962], [9.054, 3.392, 9.477], [2.358, 5.6, 10.819], [8.753, 5.523, 7.834], [1.642, 5.239, 5.42], [1.93, 9.67, 13.051], [5.622, 3.816, 6.155], [9.032, 7.354, 5.999], [8.516, 5.862, 6.27], [7.114, 1.363, 12.491], [4.952, 2.414, 6.504], [9.787, 0.19, 11.758], [9.152, 8.893, 6.428], [4.192, 6.049, 5.999], [2.104, 0.169, 5.354], [2.278, 7.878, 5.313], [9.487, 4.816, 5.409], [2.512, 1.367, 10.025], [2.0, 8.145, 13.55], [5.515, 5.344, 6.671], [2.284, 7.912, 8.395], [5.26, 9.474, 10.381], [2.138, 6.531, 7.573], [2.01, 1.713, 7.542], [9.259, 0.044, 8.859], [1.106, 6.803, 13.46], [0.966, 6.38, 10.514], [7.568, 3.289, 10.078], [3.814, 0.082, 8.422], [1.738, 9.137, 7.499], [10.458, 5.55, 9.585], [8.512, 0.453, 12.779], [6.74, 4.618, 10.63], [3.264, 9.972, 12.096], [4.867, 9.645, 11.946], [0.465, 4.179, 5.834], [3.65, 2.209, 5.557], [2.792, 3.272, 12.268], [7.598, 10.088, 22.613], [2.35, 3.077, 22.63], [2.489, 8.395, 18.592], [2.351, 10.082, 22.618], [4.794, 6.574, 22.679], [7.49, 8.494, 18.338], [6.223, 3.078, 21.138], [10.038, 3.081, 22.676], [7.598, 3.085, 22.606], [0.978, 10.083, 21.146], [10.04, 6.584, 22.67], [9.982, 9.983, 15.269], [2.174, 5.634, 13.804], [9.108, 2.672, 18.254], [1.66, 5.351, 16.744], [3.124, 4.909, 15.322], [5.283, 2.947, 16.938], [2.35, 6.584, 22.628], [4.794, 3.072, 22.674], [0.98, 3.084, 21.155], [2.442, 5.044, 18.612], [6.369, 3.03, 18.943], [10.363, 4.832, 20.861], [6.101, 7.76, 14.552], [2.386, 8.33, 20.666], [4.048, 4.579, 17.445], [9.537, 4.943, 16.84], [6.8, 1.676, 16.663], [7.635, 8.332, 20.661], [10.58, 6.675, 16.592], [10.361, 8.334, 20.855], [3.516, 9.986, 18.408], [2.39, 4.835, 20.673], [8.893, 8.333, 22.243], [3.642, 1.325, 22.251], [7.612, 1.353, 18.505], [3.774, 1.906, 17.459], [7.636, 4.84, 20.657], [2.359, 1.144, 18.525], [4.793, 10.075, 22.677], [6.517, 10.111, 19.064], [10.039, 10.083, 22.669], [8.889, 1.332, 22.24], [7.633, 1.333, 20.655], [0.865, 1.192, 17.134], [6.295, 7.968, 16.827], [10.362, 1.336, 20.856], [5.107, 1.326, 20.855], [3.765, 6.801, 18.563], [1.13, 6.544, 19.028], [5.112, 4.829, 20.864], [3.642, 8.324, 22.252], [1.036, 9.96, 19.055], [5.337, 6.281, 17.373], [8.89, 4.832, 22.243], [10.483, 9.824, 17.047], [6.224, 10.078, 21.144], [1.504, 3.218, 18.851], [7.088, 2.351, 13.757], [8.592, 10.299, 17.626], [2.386, 1.337, 20.667], [5.11, 8.326, 20.861], [7.287, 6.237, 14.317], [7.6, 6.584, 22.622], [9.364, 2.702, 15.328], [0.981, 6.583, 21.152], [6.229, 6.579, 21.149], [3.645, 4.826, 22.257], [0.215, 3.097, 16.614], [6.625, 4.688, 16.784], [6.699, 6.577, 18.954], [4.513, 6.488, 15.519], [2.072, 0.246, 14.213], [7.77, 4.261, 14.848], [4.552, 3.415, 15.073], [9.275, 7.849, 17.601], [5.239, 8.374, 12.847], [6.972, 9.44, 14.756], [8.177, 0.594, 15.138], [1.836, 3.218, 15.35], [3.068, 2.05, 13.934], [8.081, 4.608, 18.487]]}, "run_times": ["melt and quench of 2 cells with the learned potential PET-MAD, 64 runs (154 atoms): 2,004 to 4,438 s each on 4 vCPUs (AMD EPYC, Intel Xeon).", "r²SCAN relaxation, 128 runs (154 atoms): 98 to 738 s each on 16 vCPUs (AMD EPYC, Intel Xeon).", "HSE06 single point, 4 runs (154 atoms): 364 to 607 s each on 16 vCPUs (AMD EPYC)."]}